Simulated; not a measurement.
{"formula": "GdScS3", "space_group": "Pnma", "property": "phonon spectrum", "method": {"name": "harmonic phonons by finite displacements in r²SCAN", "program": "The DFT code for the forces and phonopy 4.13 for the interpolation, with our own scripts for the force constants and sums", "known_error": "In our tests of r²SCAN on magnetic insulators, mostly with a U, the highest optical frequency at Γ, without any longitudinal shift, was typically 1% from the measured one and at worst 35% (17 crystals), and the entropy, which lacks the spins' part, up to 22% too low (4)."}, "notes": ["The force constants are from frozen waves at 8 distinct wavevectors, on a superlattice that is at least 12 Å across.", "The LO–TO splitting is from Born charges and ε∞ found by perturbation theory with PBEsol, on the crystal as relaxed in PBEsol, so the longitudinal modes and the highest frequency are less sure than the rest.", "The optical frequencies at Γ are without the shift of the longitudinal modes.", "The sums over the modes are given whether or not the crystal survives to each temperature, and leave out anharmonicity, thermal expansion and the spins' part.", "An instability between the calculated wavevectors could be missed, as could a weak one to a uniform strain.", "The Debye temperature is that of a Debye spectrum with the same mean frequency, and can lie far from the usual one, which rests on the sound waves.", "The dispersion's lines are in the reciprocal axes of the conventional cell, and run from Γ up to the wave that doubles the primitive cell. A point with * is interpolated, which is least sure for the lowest branches, and can make a real mode imaginary. At ζ = 0 the longitudinal modes have their shift for that direction.", "Wavevectors q are in the reciprocal axes of the conventional cell.", "The remaining notes are on the crystal's structure and ground state.", "The gap in r²SCAN is typically 20 to 30% too narrow, by our tests.", "r²SCAN can choose the wrong magnetic order, or give one to a crystal that really has none."], "caution": "The crystal's structure or ground state is in some doubt; see the notes after the results.", "values": {"has_imaginary_modes": false, "highest_frequency_cm-1": 381, "optical_frequencies_at_gamma_cm-1": [33, 69, 70, 77, 79, 81, 86, 98, 105, 110, 111, 113, 120, 130, 143, 146, 152, 164, 168, 172, 173, 177, 178, 181, 181, 181, 198, 204, 205, 211, 215, 218, 235, 245, 249, 262, 264, 265, 265, 270, 271, 279, 291, 292, 292, 292, 294, 296, 297, 304, 305, 312, 320, 321, 327, 349, 358], "highest_longitudinal_frequency_at_gamma_cm-1": 380, "frequencies_at_zone_boundary_cm-1": {"q = (0, 1/2, 0)": [37, 37, 50, 50, 58, 58, 72, 72, 92, 92, 94, 94, 115, 115, 124, 124, 143, 143, 151, 151, 166, 166, 174, 174, 178, 178, 184, 184, 200, 200, 204, 204, 222, 222, 224, 224, 233, 233, 258, 258, 268, 268, 277, 277, 279, 279, 289, 289, 296, 296, 298, 298, 306, 306, 316, 316, 358, 358, 360, 360], "q = (1/2, 0, 1/2)": [37, 37, 60, 60, 71, 71, 72, 72, 82, 82, 108, 108, 112, 112, 124, 124, 132, 132, 146, 146, 163, 163, 165, 165, 174, 174, 183, 183, 196, 196, 214, 214, 215, 215, 226, 226, 243, 243, 254, 254, 273, 273, 274, 274, 281, 281, 287, 287, 292, 292, 308, 308, 313, 313, 329, 329, 343, 343, 344, 344], "q = (1/2, 0, 0)": [42, 42, 61, 61, 68, 68, 80, 80, 87, 87, 98, 98, 98, 98, 143, 143, 151, 151, 154, 154, 161, 161, 167, 167, 185, 185, 186, 186, 195, 195, 207, 207, 208, 208, 235, 235, 244, 244, 248, 248, 263, 263, 268, 268, 282, 282, 293, 293, 294, 294, 303, 303, 305, 305, 311, 311, 359, 359, 379, 379], "q = (0, 0, 1/2)": [42, 42, 55, 55, 65, 65, 66, 66, 83, 83, 98, 98, 114, 114, 143, 143, 150, 150, 154, 154, 160, 160, 178, 178, 184, 184, 188, 188, 198, 198, 201, 201, 210, 210, 228, 228, 243, 243, 246, 246, 255, 255, 265, 265, 277, 277, 291, 291, 291, 291, 306, 306, 308, 308, 314, 314, 359, 359, 369, 369], "q = (1/2, 1/2, 0)": [43, 43, 43, 43, 76, 76, 76, 76, 89, 89, 89, 89, 135, 135, 135, 135, 160, 160, 160, 160, 165, 165, 165, 165, 186, 186, 186, 186, 200, 200, 200, 200, 222, 222, 222, 222, 240, 240, 240, 240, 258, 258, 258, 258, 288, 288, 288, 288, 298, 298, 298, 298, 307, 307, 307, 307, 374, 374, 374, 374], "q = (0, 1/2, 1/2)": [49, 49, 55, 55, 67, 67, 73, 73, 76, 76, 83, 83, 141, 141, 148, 148, 149, 149, 152, 152, 165, 165, 178, 178, 182, 182, 186, 186, 191, 191, 209, 209, 220, 220, 223, 223, 239, 239, 241, 241, 254, 254, 256, 256, 273, 273, 289, 289, 299, 299, 299, 299, 310, 310, 317, 317, 364, 364, 371, 371], "q = (1/2, 1/2, 1/2)": [57, 57, 57, 57, 66, 66, 66, 66, 89, 89, 89, 89, 127, 127, 127, 127, 146, 146, 146, 146, 161, 161, 161, 161, 189, 189, 189, 189, 199, 199, 199, 199, 231, 231, 231, 231, 236, 236, 236, 236, 262, 262, 262, 262, 286, 286, 286, 286, 305, 305, 305, 305, 316, 316, 316, 316, 352, 352, 352, 352]}, "dispersion_cm-1": {"(ζ, 0, 0)": {"ζ = 0": [0, 0, 0, 33, 69, 70, 77, 79, 81, 86, 98, 105, 110, 111, 113, 120, 131, 143, 146, 159, 164, 168, 172, 173, 177, 178, 181, 181, 185, 198, 204, 205, 211, 216, 218, 245, 249, 262, 264, 265, 265, 270, 271, 273, 279, 292, 292, 292, 294, 294, 296, 297, 304, 312, 320, 321, 327, 349, 358, 380], "ζ = 1/4*": [36, 37, 38, 58, 66, 72, 73, 76, 80, 89, 95, 102, 109, 110, 123, 131, 135, 147, 149, 157, 160, 161, 168, 173, 176, 182, 189, 191, 192, 198, 203, 205, 208, 214, 221, 244, 246, 253, 257, 257, 259, 266, 273, 276, 278, 287, 291, 292, 295, 296, 296, 298, 306, 309, 312, 317, 341, 362, 365, 381], "ζ = 1/2": [42, 42, 61, 61, 68, 68, 80, 80, 87, 87, 98, 98, 98, 98, 143, 143, 151, 151, 154, 154, 161, 161, 167, 167, 185, 185, 186, 186, 195, 195, 207, 207, 208, 208, 235, 235, 244, 244, 248, 248, 263, 263, 268, 268, 282, 282, 293, 293, 294, 294, 303, 303, 305, 305, 311, 311, 359, 359, 379, 379]}, "(0, ζ, 0)": {"ζ = 0": [0, 0, 0, 33, 69, 70, 77, 79, 81, 86, 98, 108, 110, 113, 120, 120, 130, 143, 146, 152, 164, 168, 172, 173, 177, 178, 181, 181, 194, 198, 205, 211, 215, 218, 220, 235, 245, 249, 262, 265, 265, 270, 271, 273, 279, 291, 292, 292, 292, 294, 297, 303, 305, 312, 320, 321, 327, 349, 358, 359], "ζ = 1/4*": [20, 28, 39, 41, 61, 66, 72, 76, 89, 89, 91, 104, 112, 115, 119, 129, 129, 147, 150, 157, 160, 163, 169, 177, 178, 179, 180, 183, 195, 197, 210, 211, 211, 221, 221, 234, 240, 243, 254, 263, 265, 274, 275, 277, 279, 281, 291, 291, 294, 295, 297, 303, 304, 310, 313, 319, 347, 352, 359, 361], "ζ = 1/2": [37, 37, 50, 50, 58, 58, 72, 72, 92, 92, 94, 94, 115, 115, 124, 124, 143, 143, 151, 151, 166, 166, 174, 174, 178, 178, 184, 184, 200, 200, 204, 204, 222, 222, 224, 224, 233, 233, 258, 258, 268, 268, 277, 277, 279, 279, 289, 289, 296, 296, 298, 298, 306, 306, 316, 316, 358, 358, 360, 360]}, "(0, 0, ζ)": {"ζ = 0": [0, 0, 0, 33, 69, 70, 77, 79, 81, 86, 98, 105, 110, 111, 120, 121, 130, 143, 146, 152, 164, 168, 173, 177, 177, 181, 181, 181, 194, 198, 204, 205, 215, 218, 224, 235, 245, 249, 264, 265, 265, 270, 271, 274, 279, 291, 292, 292, 292, 296, 297, 303, 304, 305, 312, 321, 327, 349, 358, 371], "ζ = 1/4*": [26, 38, 45, 59, 60, 60, 72, 78, 80, 84, 87, 107, 111, 115, 125, 128, 141, 143, 158, 158, 158, 167, 169, 173, 177, 182, 184, 187, 198, 200, 201, 210, 211, 221, 221, 238, 242, 244, 252, 255, 256, 265, 266, 273, 276, 283, 284, 294, 295, 300, 302, 304, 306, 308, 309, 315, 345, 358, 360, 372], "ζ = 1/2": [42, 42, 55, 55, 65, 65, 66, 66, 83, 83, 98, 98, 114, 114, 143, 143, 150, 150, 154, 154, 160, 160, 178, 178, 184, 184, 188, 188, 198, 198, 201, 201, 210, 210, 228, 228, 243, 243, 246, 246, 255, 255, 265, 265, 277, 277, 291, 291, 291, 291, 306, 306, 308, 308, 314, 314, 359, 359, 369, 369]}}, "density_of_states": {"bin_width_cm-1": 20, "percent_of_modes": [0, 1, 5, 7, 6, 2, 5, 9, 6, 9, 6, 5, 7, 6, 9, 9, 1, 3, 4, 0]}, "mean_frequency_cm-1": 201, "mean_frequency_by_element_cm-1": {"Gd": 94, "Sc": 220, "S": 231}, "debye_temperature_of_the_mean_frequency_K": 387, "widest_gap_cm-1": 0, "zero_point_energy_meV_per_atom": 37.5, "vibrational_free_energy_meV_per_atom": {"50 K": 37, "100 K": 34, "200 K": 17, "298 K": -9, "600 K": -132, "1000 K": -355}, "vibrational_entropy_J_per_K_mol_atoms": {"50 K": 3.1, "100 K": 9.6, "200 K": 21.5, "298 K": 30.2, "600 K": 46.8, "1000 K": 59.4}, "isochoric_heat_capacity_J_per_K_mol_atoms": {"50 K": 5.7, "100 K": 13.4, "200 K": 20.6, "298 K": 22.8, "600 K": 24.4, "1000 K": 24.7}, "isochoric_specific_heat_at_298_K_J_per_g_K": 0.382, "mean_on_site_force_constant_N_per_m": {"Gd": 111, "Sc": 144, "S": 112}, "rms_displacement_along_one_axis_at_298_K_Å": {"Gd": 0.1, "Sc": 0.086, "S": 0.096}, "rms_displacement_along_one_axis_at_0_K_Å": {"Gd": 0.038, "Sc": 0.046, "S": 0.052}, "rms_displacement_by_axis_at_298_K_Å": {"Gd": {"a": 0.08, "b": 0.117, "c": 0.099}, "Sc": {"a": 0.082, "b": 0.086, "c": 0.09}, "S": {"a": 0.088, "b": 0.103, "c": 0.096}}}, "structure": {"cell": {"a": 7.055, "b": 9.525, "c": 6.418}, "sites": [["Gd", "4c", 0.0993, 0.25, 0.4611], ["Sc", "4a", 0, 0, 0], ["S", "4c", 0.4549, 0.25, 0.6396], ["S", "8d", 0.1855, 0.5681, 0.6769]], "relaxed_in": "r²SCAN", "starting_structure": "a measured one from the Crystallography Open Database"}, "ground_state": {"method": "r²SCAN", "program": "dft", "energy_above_hull_meV_per_atom": 0, "magnetic_order": "antiferromagnetic", "kind_of_order_is_decided_in_this_method": false}, "notes_on_the_results": {"notes": ["The zone's boundary is listed only where a wave doubles the cell. The softest mode there has 61% of its kinetic energy on Gd, 27% on S and 11% on Sc, and moves the atoms mostly along c. Gd moves furthest.", "The spectrum has no gap wider than 6 cm⁻¹.", "The forces are those of its calculated antiferromagnetic order at 0 K.", "The remaining notes are on the crystal's structure and ground state.", "The magnetic order is undecided, since the lowest states are too close to rank with confidence.", "The gap depends on the order: in r²SCAN and on the same k-points, another state, with a net moment of 3.5 μB per formula unit, has a gap that is 0.07 eV narrower."]}, "run_times": {"this_property": ["r²SCAN single point, 20 runs (spin-polarised): from 71 s (20 atoms, 64 k-points) to 9.6 min (40 atoms, 32 k-points) on 4 vCPUs, summing to 96 min.", "r²SCAN single point, 44 runs (spin-polarised): from 27 s (20 atoms, 64 k-points) to 3.6 min (40 atoms, 32 k-points) on 16 vCPUs, summing to 69 min.", "r²SCAN single point, 17 runs (spin-polarised): from 4 s (20 atoms, 64 k-points) to 6 s (40 atoms, 32 k-points) on one H100 GPU, summing to 90 s.", "PBEsol single point, 2 runs (20 atoms, spin-polarised): 36 s (24 k-points) and 91 s (96 k-points) on 4 vCPUs (Intel Xeon).", "PBEsol relaxation (20 atoms, 24 k-points, spin-polarised, 5 steps): 27 s on 4 vCPUs (AMD EPYC 9R45).", "PBEsol single point with band energies, 2 runs (20 atoms, 96 k-points, spin-polarised): 83 s (bands at 52 k-points) and 2.4 min (bands at 29 k-points) on 4 vCPUs.", "PBEsol DFPT permittivity and Born charges with their ground state (20 atoms, 72 k-points, 480-point k-mesh for the field's response in a reduced basis, spin-polarised): 6.5 min on 16 vCPUs (AMD EPYC).", "phonopy, phonon spectrum and thermal properties from given force constants (20 atoms): 3 s on 4 vCPUs (AMD EPYC).", "phonopy, phonon density of states from given force constants (20 atoms): 2 s on 4 vCPUs (AMD EPYC).", "phonopy, phonon dispersion from given force constants (20 atoms): 2 s on 4 vCPUs (AMD EPYC).", "Together these used 27 vCPU-hours and 90 s of an H100."]}}